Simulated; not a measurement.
{"material": "amorphous Si₇₃B₂₇ oxide", "family": "silicate glasses and oxynitrides", "design": {"base": "Si", "second": "B", "second_percent": 27, "third": null, "third_percent": 0, "fourth": null, "fourth_percent": 0, "nitrogen": 0}, "nominal_atomic_percent": {"B": 9.42, "O": 65.1, "Si": 25.48}, "method": "One cell of this glass, which learned potentials quenched from the melt and DFT then relaxed. One cell's values scatter about the glass's. Springs kept the hot anions from pairing. So fast a quench leaves more disorder than a real glass has, and the composition may really crystallise or unmix. VASP then calculated the cells in r²SCAN+rVV10 at one k-point, without spin. A cell counts as relaxed if no force is over 0.15 eV/Å. A learned potential proposes how the ions follow a strain or a field, and directions in which it slides are pinned. That can leave one cell's modulus a fifth too high. The moduli are Voigt's averages, an upper bound. Neighbours are counted within 1.32 times the cation's usual distance to its three nearest anions, and their means are over the cations. The mean bond length averages each kind of bond's median. The formation energy is from the elements' crystals and molecules, whose runs had their own cutoff and k-meshes, with no correction. The electrons' responses are plain r²SCAN's. The spectrum is of independent electrons on a finer mesh, with the empty bands raised by HSE06's shift. Tauc's line is fitted where α is 30,000 to 200,000 per cm, and no gap is given where it ends well below the cells' lowest transitions. The index is at 633 nm, from ε∞ in a finite field, with that spectrum's dispersion.", "check_against_measurements": {"summary": "Against measurements on dense films and bulk glasses of oxides and oxynitrides, this method's mean error, and its root-mean-square error in a change, were: density 1% low and 5% (45 cases); Young's modulus 18% low and 21% (29 cases); index 1% high and 3% (34 cases); dielectric constant κ 3% low and 37% (76 cases); Tauc gap 13% low and 23% (31 cases, and 1 with no value). Over amorphous materials of all sorts, they were 1% high and 2% for 50 bond lengths, and 1% high and 13% for 53 coordination numbers. No formation energy or thermal conductivity was compared.", "properties": {"density": {"bar": "met", "least_change_taken_as_resolved": "12%"}, "Young's modulus": {"bar": "missed, with an error in a change of 21% (23% among films), against a bar of 11% and 64% for predicting no change", "least_change_taken_as_resolved": "26%"}, "refractive index": {"bar": "missed, with an error in a change of 4.1% among films, against a bar of 3.5% and 19% for predicting no change", "least_change_taken_as_resolved": "7%"}, "dielectric constant κ": {"bar": "missed, with an error in a change of 37% (45% among films), against a bar of 15% and 90% for predicting no change", "least_change_taken_as_resolved": "45%"}, "Tauc gap": {"bar": "missed, with an error in a change of 23%, against a bar of 9% and 39% for predicting no change", "least_change_taken_as_resolved": "26%"}, "mean bond length": {"bar": "missed, with an error in a change of 2.7% among films, against a bar of 2% and 22% for predicting no change", "least_change_taken_as_resolved": "4%"}, "mean coordination number": {"bar": "missed, with an error in a change of 13% (15% among films), against a bar of 10% and 69% for predicting no change", "least_change_taken_as_resolved": "17%"}}}, "atoms_in_the_cell": {"B": 10, "O": 67, "Si": 26}, "density_g_per_cm3": 2.164, "youngs_modulus_gpa": 47.502, "mean_coordination": 3.722, "mean_bond_length_angstrom": 1.565, "formation_energy_ev_per_atom": -2.849, "static_dielectric_constant": 3.692, "refractive_index": 1.468, "tauc_gap_ev": 8.228, "bulk_modulus_gpa": 31.834, "shear_modulus_gpa": 18.981, "electronic_dielectric_constant": 2.133, "hse06_gap_between_levels_at_gamma_ev": 7.267, "failures": [], "structure_from_the_learned_potential": {"cubic_cell_side_angstrom": 11.331, "positions_angstrom": {"B": [[8.078, 11.293, 3.769], [0.375, 1.209, 7.479], [10.637, 11.031, 3.384], [0.746, 2.715, 0.856], [9.913, 8.789, 5.396], [6.079, 9.47, 3.813], [5.919, 8.844, 8.256], [10.292, 4.581, 9.507], [7.669, 0.214, 10.443], [0.757, 5.624, 5.145]], "O": [[0.353, 6.273, 6.293], [6.108, 6.173, 5.059], [9.752, 7.915, 4.358], [2.391, 0.573, 10.537], [11.246, 0.062, 4.552], [2.951, 2.397, 5.571], [4.242, 4.491, 1.148], [4.347, 4.503, 5.561], [2.733, 9.765, 2.526], [7.117, 3.032, 9.39], [5.106, 8.035, 8.995], [0.88, 0.058, 6.952], [6.471, 8.202, 3.482], [0.717, 1.542, 8.754], [9.785, 4.543, 6.576], [7.255, 11.234, 9.181], [4.741, 0.443, 9.68], [11.154, 9.174, 5.857], [2.653, 4.155, 7.601], [7.981, 1.263, 4.207], [8.841, 4.494, 1.895], [9.364, 7.126, 7.357], [6.959, 10.508, 3.743], [6.743, 2.915, 2.595], [0.159, 5.901, 3.949], [6.979, 1.144, 11.183], [2.455, 6.316, 0.996], [6.773, 3.971, 0.365], [6.275, 4.245, 7.266], [0.272, 1.782, 11.317], [5.477, 10.079, 7.805], [5.407, 1.686, 4.619], [11.299, 10.754, 10.118], [4.771, 9.688, 4.221], [3.735, 2.95, 3.082], [9.942, 3.391, 8.922], [2.045, 2.954, 1.095], [10.047, 4.826, 10.818], [4.387, 5.411, 9.196], [5.901, 1.518, 7.58], [9.493, 9.51, 8.637], [8.807, 10.962, 10.877], [6.965, 3.718, 4.938], [1.759, 4.711, 5.168], [8.799, 9.245, 6.072], [7.17, 8.392, 7.996], [9.284, 10.855, 3.276], [2.782, 7.313, 9.92], [11.152, 3.489, 1.488], [0.113, 10.708, 2.321], [9.882, 8.647, 11.047], [4.873, 6.812, 0.085], [1.998, 4.827, 10.107], [2.231, 9.995, 5.168], [0.345, 6.755, 10.854], [10.414, 7.18, 1.853], [10.843, 5.561, 8.733], [4.424, 6.642, 2.794], [3.632, 2.823, 9.601], [10.86, 2.043, 6.786], [0.941, 8.838, 0.799], [0.786, 8.384, 3.382], [8.286, 2.448, 7.125], [6.714, 5.668, 2.539], [8.96, 2.604, 0.097], [4.288, 1.876, 0.601], [3.258, 0.533, 3.77]], "Si": [[2.901, 3.961, 6.025], [3.594, 3.055, 1.488], [6.787, 2.347, 4.106], [8.702, 8.598, 7.564], [10.412, 5.911, 7.221], [11.02, 7.84, 0.495], [1.861, 6.302, 10.8], [4.361, 6.913, 9.857], [1.18, 9.47, 2.245], [10.915, 7.304, 3.391], [5.91, 6.684, 3.508], [0.744, 10.486, 5.621], [0.835, 0.785, 10.179], [9.768, 3.843, 0.746], [6.871, 2.823, 7.822], [9.875, 9.982, 10.14], [3.754, 1.44, 10.45], [5.938, 4.691, 5.731], [3.839, 1.906, 4.298], [3.294, 10.279, 3.964], [9.748, 3.096, 7.328], [4.036, 6.091, 1.308], [7.232, 4.299, 1.895], [7.42, 2.694, 10.932], [5.8, 0.178, 8.509], [3.19, 4.296, 9.123]]}}, "structure_relaxed_by_dft": {"cubic_cell_side_angstrom": 11.359, "positions_angstrom": {"B": [[8.092, 11.316, 3.779], [0.378, 1.216, 7.494], [10.665, 11.06, 3.384], [0.743, 2.718, 0.866], [9.947, 8.808, 5.412], [6.093, 9.488, 3.818], [5.933, 8.867, 8.294], [10.335, 4.588, 9.53], [7.69, 0.222, 10.469], [0.77, 5.645, 5.16]], "O": [[0.338, 6.287, 6.305], [6.123, 6.178, 5.06], [9.796, 7.929, 4.374], [2.396, 0.577, 10.56], [11.295, 0.051, 4.546], [2.96, 2.41, 5.584], [4.243, 4.499, 1.155], [4.366, 4.511, 5.586], [2.731, 9.811, 2.525], [7.121, 3.023, 9.412], [5.14, 8.036, 9.034], [0.889, 0.072, 6.954], [6.479, 8.215, 3.488], [0.721, 1.538, 8.774], [9.8, 4.557, 6.601], [7.267, 11.28, 9.203], [4.761, 0.467, 9.71], [11.184, 9.208, 5.868], [2.671, 4.157, 7.624], [7.987, 1.266, 4.204], [8.852, 4.512, 1.879], [9.387, 7.142, 7.394], [6.976, 10.525, 3.766], [6.753, 2.933, 2.602], [0.192, 5.935, 3.953], [6.998, 1.147, 11.221], [2.452, 6.325, 0.995], [6.775, 3.975, 0.362], [6.302, 4.253, 7.284], [0.277, 1.792, 11.337], [5.475, 10.104, 7.855], [5.416, 1.706, 4.628], [11.325, 10.788, 10.144], [4.778, 9.704, 4.209], [3.735, 2.954, 3.091], [9.966, 3.402, 8.942], [2.041, 2.964, 1.108], [10.113, 4.822, 10.85], [4.396, 5.417, 9.226], [5.911, 1.52, 7.59], [9.515, 9.529, 8.668], [8.828, 10.987, 10.894], [6.985, 3.723, 4.956], [1.776, 4.734, 5.2], [8.831, 9.251, 6.094], [7.188, 8.43, 8.012], [9.308, 10.884, 3.308], [2.794, 7.32, 9.943], [11.163, 3.475, 1.505], [0.102, 10.738, 2.307], [9.917, 8.676, 11.079], [4.877, 6.822, 0.094], [1.998, 4.838, 10.128], [2.243, 10.018, 5.175], [0.348, 6.776, 10.874], [10.455, 7.199, 1.854], [10.885, 5.569, 8.749], [4.434, 6.649, 2.798], [3.633, 2.832, 9.637], [10.889, 2.059, 6.809], [0.951, 8.857, 0.796], [0.783, 8.427, 3.38], [8.306, 2.452, 7.149], [6.722, 5.68, 2.538], [8.971, 2.621, 0.089], [4.288, 1.882, 0.611], [3.274, 0.533, 3.79]], "Si": [[2.916, 3.972, 6.044], [3.59, 3.065, 1.497], [6.8, 2.357, 4.111], [8.724, 8.617, 7.59], [10.434, 5.928, 7.242], [11.056, 7.859, 0.491], [1.863, 6.315, 10.823], [4.377, 6.923, 9.888], [1.18, 9.508, 2.237], [10.955, 7.328, 3.394], [5.921, 6.695, 3.512], [0.755, 10.514, 5.631], [0.837, 0.79, 10.203], [9.792, 3.849, 0.747], [6.885, 2.823, 7.84], [9.903, 10.008, 10.168], [3.761, 1.448, 10.484], [5.958, 4.7, 5.748], [3.845, 1.913, 4.31], [3.304, 10.304, 3.967], [9.768, 3.106, 7.348], [4.034, 6.1, 1.312], [7.242, 4.312, 1.889], [7.426, 2.698, 10.957], [5.809, 0.186, 8.532], [3.196, 4.304, 9.151]]}}, "run_times": ["melt and quench on the learned potential PET-MAD-S 1.6 (with VASP's single points, to correct its pressure) (103 atoms): 7,369 s on 4 vCPUs (AMD EPYC).", "r²SCAN+rVV10 relaxation in VASP, 6 runs (98 to 103 atoms): 267 to 592 s each on 16 vCPUs (AMD EPYC, Intel Xeon).", "r²SCAN response to a field in VASP, 4 runs (98 to 103 atoms): 655 to 1,531 s each on 16 vCPUs (AMD EPYC, Intel Xeon).", "r²SCAN response to a field in VASP (again, by damped steps, as the Born charges had missed their sum rule), 3 runs (98 to 103 atoms): 1,503 to 2,003 s each on 16 vCPUs (AMD EPYC, Intel Xeon).", "r²SCAN+rVV10 force constants in VASP, 4 runs (98 to 103 atoms): 392 to 739 s each on 16 vCPUs (AMD EPYC, Intel Xeon).", "r²SCAN+rVV10 elastic constants in VASP, 6 runs (98 to 103 atoms): 740 to 1,042 s each on 16 vCPUs (AMD EPYC, Intel Xeon).", "HSE06 levels in VASP, 4 runs (98 to 103 atoms): 130 to 225 s each on 16 vCPUs (AMD EPYC).", "r²SCAN optical spectrum in VASP, 4 runs (98 to 103 atoms): 430 to 717 s each on 16 vCPUs (AMD EPYC, Intel Xeon).", "melt and quench on the learned potential PET-MAD-S 1.6, 5 runs (98 to 103 atoms): 2,999 to 7,600 s each on 4 vCPUs (AMD EPYC, Intel Xeon)."]}